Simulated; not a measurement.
{"formula": "K2CoBr4", "space_group": "P2_1/m", "property": "effective masses", "method": {"name": "r²SCAN+U+rVV10 without spin–orbit coupling or phonons, as the bare bands' conductivity masses, averaged over each edge's carriers at 300 K", "program": "The DFT code and BoltzTraP2 26.3.1"}, "notes": ["A carrier's mass is the harmonic mean over directions.", "The distance to the next band is the least at one k-point, among the states within 0.1 eV of the edge.", "The masses are averaged over magnetic domains.", "The moments are held in their order, which a real crystal may have lost at 300 K. Another order, even of nearly the same energy, can halve or double a heavy mass.", "Values are capped at 50 mₑ. A heavier mass is only rough, and the interpolation's noise can make it far too light.", "These masses can depend strongly on the U, and with the same U two codes differed by a quarter in one of our tests. Real carriers in such a crystal may hop as small polarons, which are left out.", "The remaining notes are on the crystal's structure and ground state.", "In our tests on five chlorides and bromides, the gap in r²SCAN with a U was up to 1.5 eV too narrow.", "r²SCAN+U+rVV10 can choose the wrong magnetic order, or give one to a crystal that really has none."], "caution": "Some of these results are doubtful; see the notes after them.", "values": {"electron_mass_mₑ": 32, "electron_masses_by_direction_mₑ": {"at 2° from c": 12, "along b": "over 50", "at 2° from the normal to the bc plane": "over 50"}, "electron_density_of_states_mass_mₑ": 14, "effective_density_of_conduction_states_at_300_K_per_cm3": 1.3e+21, "distance_to_the_next_conduction_band_of_its_spin_eV": 0.0, "hole_mass_mₑ": 7.2, "hole_masses_by_direction_mₑ": {"along b": 5.4, "normal to the bc plane": 6.9, "along c": 12}, "hole_density_of_states_mass_mₑ": 5.9, "effective_density_of_valence_states_at_300_K_per_cm3": 3.6e+20, "distance_to_the_next_valence_band_of_its_spin_eV": 0.0}, "structure": {"cell": {"a": 7.205, "b": 7.317, "c": 8.978, "beta": 108.64}, "sites": [["K", "2e", 0.2162, 0.25, 0.0507], ["K", "2e", 0.272, 0.25, 0.5712], ["Co", "2e", 0.7806, 0.25, 0.2033], ["Br", "2e", 0.5819, 0.25, 0.374], ["Br", "2e", 0.6003, 0.25, 0.9255], ["Br", "4f", -0.0044, 0.4955, 0.7363]], "relaxed_in": "r²SCAN+U+rVV10 (U = 2.3 eV on Co)", "starting_structure": "a calculated one from the Alexandria database"}, "ground_state": {"method": "r²SCAN+U+rVV10", "program": "dft", "energy_above_hull_meV_per_atom": 0, "magnetic_order": "antiferromagnetic"}, "notes_on_the_results": {"notes": ["Electrons: 12.4 mₑ at 2° from c, 140 along b and 150 at 2° from the normal to the bc plane, with a harmonic mean of 31.8. Their density-of-states mass, with all bands and valleys, is 13.6 mₑ. At the edge's own wavevector, the next band of its spin lies 0.04 eV higher. Among the states within 0.1 eV of the edge, that vertical distance falls to zero.", "The magnetic cell is twice as large as the crystal's primitive cell. That folds the bands, so the next band can be the same one, brought from another wavevector."], "on_the_method": {"known_error": "We have no test on magnets or on bands as narrow as its electrons' and holes', whose masses depend strongly on the functional and the U, and whose real carriers often hop as small polarons."}}, "run_times": {"this_property": ["r²SCAN+U+rVV10 single point with band energies, 7 runs (28 atoms, 45 k-points, spin-polarised): from 78 s (bands at 31 k-points) to 5.9 min (bands at 218 k-points) on 16 vCPUs (Intel Xeon), summing to 25 min.", "BoltzTraP2, band interpolation and Boltzmann transport (28 atoms, 32 bands, 462 irreducible k-points): 11 s on 4 vCPUs (AMD EPYC).", "Together these used 6.8 vCPU-hours."]}}